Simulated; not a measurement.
{"formula": "TiTa2V2B6", "space_group": "Cmmm", "property": "electric field gradients and quadrupole couplings", "method": {"name": "r²SCAN", "program": "dft", "known_error": "In our tests on 74 crystals, 83 quadrupole couplings of various elements lay typically 10% from the measured ones, and within 25% four times in five, though small ones can be far off."}, "notes": ["The gradients are for atoms at rest. Vzz is the tensor's principal value of largest size. A coupling is the size of eQVzz/h, for the isotope's tabulated quadrupole moment Q (Stone, IAEA, INDC(NDS)-0833, 2021). A site's number counts its element's sites in the structure's order.", "Spin–orbit coupling is left out, which can move the gradients at and beside Ta. In our tests it moved some heavy elements' by next to nothing, and Bi's in Bi₂Se₃ by over half."], "caution": "Some of these results are doubtful; see the notes after them.", "structure": {"cell": {"a": 3.056, "b": 22.009, "c": 3.177}, "sites": [["Ti", "2a", 0, 0, 0], ["Ta", "4j", 0, 0.1912, 0.5], ["V", "4i", 0, 0.3877, 0], ["B", "4i", 0, 0.2731, 0], ["B", "4j", 0, 0.0822, 0.5], ["B", "4j", 0, 0.4601, 0.5]], "relaxed_in": "r²SCAN", "starting_structure": "a calculated one from the Open Quantum Materials Database"}, "values": {"sites": {"Ti": {"Vzz_1e21_V_per_m2": 1.47, "asymmetry": 0.59, "isotope": "49Ti", "quadrupole_coupling_size_MHz": 8.75, "highest_NQR_line_MHz": 1.81}, "Ta": {"Vzz_1e21_V_per_m2": 6.07, "asymmetry": 0.01, "isotope": "181Ta", "quadrupole_coupling_size_MHz": 465, "highest_NQR_line_MHz": 99.7}, "V": {"Vzz_1e21_V_per_m2": 1.49, "asymmetry": 0.32, "isotope": "51V", "quadrupole_coupling_size_MHz": 1.88, "highest_NQR_line_MHz": 0.398}, "B1": {"Vzz_1e21_V_per_m2": -0.39, "asymmetry": 0.01, "Vzz_axis": "along c", "isotope": "11B", "quadrupole_coupling_size_MHz": 0.38, "highest_NQR_line_MHz": 0.19}, "B2": {"Vzz_1e21_V_per_m2": -0.14, "asymmetry": 0.59, "Vzz_axis": "along b", "isotope": "11B", "quadrupole_coupling_size_MHz": 0.134, "highest_NQR_line_MHz": 0.071}, "B3": {"Vzz_1e21_V_per_m2": -0.15, "asymmetry": 0.77, "Vzz_axis": "along b (towards a neighbouring B)", "isotope": "11B", "quadrupole_coupling_size_MHz": 0.152, "highest_NQR_line_MHz": 0.083}}}, "ground_state": {"method": "r²SCAN", "program": "dft", "energy_above_hull_meV_per_atom": 31, "magnetic_order": "none"}, "notes_on_the_results": {"notes": ["By Löwdin's projections, B1's p orbital along the axis of Vzz holds 0.95 electrons, and the two across it 0.88 each on average; B2's p orbital along the axis of Vzz holds 0.94 electrons, and the two across it 0.89 each on average; B3's p orbital along the axis of Vzz holds 0.88 electrons, and the two across it 0.90 each on average. These counts move charge from anions to cations, so they compare only between sites with like neighbours, and to about 0.03 electron. In our tests an imbalance of under 0.2 electron followed the gradient poorly.", "At Ti, Ta and V, a coarser mesh of k-points may change the gradient by up to a quarter, or by 0.04 × 10²¹ V/m² where it is small."]}, "run_times": {"this_property": ["r²SCAN single point with electric field gradients (11 atoms, 2,520 k-points): 20 s on 16 vCPUs (Intel Xeon).", "r²SCAN single point with electric field gradients (11 atoms, 960 k-points): 21 s on 4 vCPUs (Intel Xeon).", "r²SCAN single point (11 atoms, 960 k-points): 29 s on 4 vCPUs (AMD EPYC).", "Together these used 8.7 vCPU-minutes."]}}